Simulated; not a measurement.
{"fragment": "SiClOH", "formula": "SiHOCl", "face": "Mo₅Si₃(110)", "about": "Part of a network of reactions for the thermal atomic layer deposition of Mo5Si3 on itself. The slab was cut from the crystal at rev-vdW-DF2's lattice (a = 9.661, c = 4.905 Å), and is 6.8 Å thick, with its lowest 39% of atoms held and Si outermost. In rev-vdW-DF2 it had the lowest surface energy of 18 endings of 3 low-index faces that aren't polar, each in its smallest cell, at chemical potentials midway between those of the film's equilibria with its two neighbouring solids. In rev-vdW-DF2's tests of this slab with Cl, CO and an adatom, a finer k-mesh than the energies' moved an energy of adsorption by up to 0.01 eV (0.7%), a wider cell (where the site was the same) by 0.010 eV (0.5%), and more held layers by 0.11 eV (5.8%), where the percentages are of those energies' mean size.", "method": "Plane-wave PAW DFT. rev-vdW-DF2 made the structures and vibrations, from starts that learned potentials proposed, and r²SCAN+rVV10, optB88-vdW and RPBE are single points on those structures. optB88-vdW is close kin to rev-vdW-DF2, so their agreement shows little, and RPBE has no dispersion, so it binds large fragments too weakly. A star marks what is adsorbed. Each fragment is alone in its cell on a clean face, where a film that grows is crowded and rough. Energies are electronic, with no zero-point energy unless they say so. The slab is Mo30Si24, with its lowest 21 atoms held, in a cell of 1.01 nm² by 22.5 Å, with a dipole correction. Its k-mesh is 2×2 shifted for structures and 3×3 for energies, which are extrapolated from a Gaussian smearing of 0.2 eV. Each energy had a search for lower electronic states. rev-vdW-DF2's also tested for a magnet, and the other methods have spin only where it found one. Free molecules and solids were relaxed in rev-vdW-DF2 too, in cells and meshes of their own, and each method has one cutoff for them and the slab. Atoms count as bonded within 1.22 times the sum of their covalent radii plus 0.1 Å, and hollows of different stacking aren't told apart. Wavenumbers are with the slab held still, so by the reduced mass the stretch of a bond to one of its atoms is too low, by up to about half where that atom is much the lighter.", "search": "The learned potential PET-MAD relaxed 112 starts, which were made by docking it at random sites. It then tried 64 changes to the lowest. Another learned potential relaxed 144 more starts. DFT relaxed 4 of the proposed structures.", "known_errors": ["Against 9 binding energies of H, O and small molecules on Ru, Rh and Ir, derived from measurements, the mean absolute error was 0.33 eV (29% of the mean size) in rev-vdW-DF2, 0.49 (43%) in r²SCAN+rVV10, 0.33 (29%) in optB88-vdW and 0.29 (25%) in RPBE. In rev-vdW-DF2, all of them were too strong. RPBE's error is mostly that of NH₃ and two alkanes, which it binds too weakly or not at all. In rev-vdW-DF2, 7 differences between them of over 0.2 eV (0.61 on average) were 25% off, and 100% had the right sign. So rev-vdW-DF2 missed our pass mark (0.2 eV and 25%, with differences under 50% off and 85% right in sign). Trends between faces are barely tested. No measured case had a halogen, a precursor or a large ligand, or was on Mo or a compound.", "A random 75 early fragments were searched again, about three times as hard and from another seed. In rev-vdW-DF2 that found a state over 0.1 eV lower (3% of a mean formation energy) in 6 of them, by at most 0.8 eV. The larger ones among them had had about 50 to 65 starts on PET-MAD, where later ones have 112."], "first_starts_that_became_something_else_on_PET-MAD": {"SiOH* + Cl*": 31, "OH* + Cl* + Si*": 1}, "formation_energy_eV": {"reaction": "H2O(g) + SiH4(g) + HCl(g) → SiClOH* + 3 H2(g)", "rev-vdW-DF2": -2.67, "r²SCAN+rVV10": -2.74, "optB88-vdW": -2.72, "RPBE": -1.84, "range": "0.90 eV, 36% of their mean size (0.07 eV without RPBE)", "signs": "agree"}, "in_rev-vdW-DF2": {"bonded": "Si to 2 Mo", "bonds_to_the_slab_Å": {"Si3–Mo(s)": [2.51, 2.51]}, "own_bonds_Å": {"O1–H2": 0.97, "O1–Si3": 1.66, "Si3–Cl4": 2.11}, "bader_charge_e": -0.18, "bader_charges_e": {"O1": -1.38, "H2": 0.57, "Si3": 1.39, "Cl4": -0.76}, "work_function_eV": {"clean": 4.92, "with_it": 4.87}, "d_band_centre_of_the_bonded_atoms_when_clean_eV": -0.32, "largest_move_of_a_slab_atom_Å": 0.15, "wavenumbers_cm-1": "37 58 99 125 184 193 278 288 467 784 864 3707", "poses_and_their_eV_above_it_on_the_structures_mesh": [["Si to 2 Mo", 0.0], ["Si to 2 Mo", 0.04], ["O to 1 Si; Si to 2 Mo and 1 Si", 0.28], ["O to 1 Mo; Si to 2 Mo and 1 Si", 0.36]], "structure_Å": "O1 0.00 0.00 2.23; H2 0.15 -0.14 3.18; Si3 0.95 -0.89 1.20; Cl4 2.17 -2.02 2.52; Mo(s) 1.92 0.14 -0.88; Mo(s) 0.00 -1.92 -0.88"}, "run_times": ["a search for a fragment's poses with the learned potential PET-MAD (58 atoms): 450 s on 16 vCPUs (Intel Xeon).", "relaxations with a learned potential, and not DFT (58 atoms): 23 s on one shared H100.", "rev-vdW-DF2 relaxation of a slab, 5 runs (54 to 58 atoms): 20 to 110 s each on 16 vCPUs (AMD EPYC, Intel Xeon).", "rev-vdW-DF2 single point on a slab, with a search for lower electronic states, 3 runs (54 to 58 atoms): 14 to 588 s each on 16 vCPUs (AMD EPYC, Intel Xeon).", "r²SCAN+rVV10 single point on a slab, with a search for lower electronic states, 2 runs (54 to 58 atoms): 105 to 131 s each on 16 vCPUs (Intel Xeon).", "optB88-vdW single point on a slab, with a search for lower electronic states, 2 runs (54 to 58 atoms): 19 to 70 s each on 16 vCPUs (AMD EPYC, Intel Xeon).", "RPBE single point on a slab, with a search for lower electronic states, 2 runs (54 to 58 atoms): 16 to 37 s each on 16 vCPUs (AMD EPYC).", "rev-vdW-DF2 force constants of an adsorbate by finite differences in the DFT code (58 atoms): 471 s on 16 vCPUs (Intel Xeon)."]}